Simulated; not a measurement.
{"formula": "CrVO4", "space_group": "Cmcm", "property": "magnetic ordering temperature, exchange couplings and magnons", "method": {"name": "r²SCAN+U (U = 1 eV on Cr and 1 eV on V) fit to collinear orders' energies, with a classical Monte Carlo", "program": "The DFT code and UppASD 6.0.2", "known_error": "On oxides and fluorides with a U it was mostly too low, and came within a quarter of the measured ordering temperature for 7 of 9 in our first test but only 1 of 11 in a second, where it gave 0.1 to 2 times the measured one, and it was far too high for a ferromagnetic iodide."}, "notes": ["The couplings are from the energies of collinear orders, with the relaxed crystal held. 15 runs were made, in cells of up to 24 atoms. The k-meshes have 30 to 60 points.", "The magnons are from linear spin-wave theory without anisotropy.", "The Curie–Weiss temperature is much rougher than an ordering temperature, and can have the wrong sign where couplings compete.", "A coupling's neighbours are the number of such pairs that an atom of its first site has, on average.", "With the same couplings, quantum spins S would have mean-field and Curie–Weiss temperatures (S + 1)/S times as large as these classical ones.", "With a U the couplings and magnons may still be too strong. Classical spins order too low, which can hide that in the temperature.", "The remaining notes are on the crystal's structure and ground state.", "In our tests on oxides, the gap in r²SCAN with a U missed measured ones by 0.5 eV on average, and was about as often too wide as too narrow.", "r²SCAN+U can choose the wrong magnetic order, or give one to a crystal that really has none."], "values": {"neel_temperature_K": 28, "mean_field_temperature_K": 41, "curie_weiss_temperature_K": -28, "model_keeps_the_order": true, "magnon_bandwidth_meV": 11, "fastest_magnon_speed_km_per_s": 2.6, "slowest_magnon_speed_km_per_s": 1.8, "mean_spins_with_what_they_induce_μB": {"Cr": 3.0}, "chief_couplings": [{"pair": "Cr–Cr", "distance_Å": 3.01, "neighbours": 2, "spins": "opposed", "J_meV": -3.29}, {"pair": "Cr–Cr", "distance_Å": 4.98, "neighbours": 4, "spins": "parallel", "J_meV": 0.93}, {"pair": "Cr–Cr", "distance_Å": 5.57, "neighbours": 2, "spins": "parallel", "J_meV": -0.85}, {"pair": "Cr–Cr", "distance_Å": 5.81, "neighbours": 8, "spins": "opposed", "J_meV": -0.07}, {"pair": "Cr–Cr", "distance_Å": 6.01, "neighbours": 2, "spins": "parallel", "J_meV": -0.13}, {"pair": "Cr–Cr", "distance_Å": 6.33, "neighbours": 4, "spins": "opposed", "J_meV": -0.45}]}, "measured": ["The measured magnetic order of its Cr atoms is antiferromagnetic (Frazer and Brown, Physical Review, 1962).", "A real order can be non-collinear, or repeat over a longer distance than any of the few arrangements that are calculated.", "Measured: Néel temperature 50 K (CrVO4 type, approximate).", "Measured: Néel temperature 50 K."], "structure": {"cell": {"a": 5.57, "b": 8.248, "c": 6.014}, "sites": [["Cr", "4a", 0, 0, 0], ["V", "4c", 0, 0.3561, 0.25], ["O", "8f", 0, 0.2362, 0.0296], ["O", "8g", 0.2349, 0.9787, 0.25]], "relaxed_in": "r²SCAN+U (U = 1 eV on Cr and 1 eV on V)", "starting_structure": "a measured one from the Crystallography Open Database"}, "ground_state": {"method": "r²SCAN+U", "program": "dft", "energy_above_hull_meV_per_atom": 0, "magnetic_order": "antiferromagnetic"}, "notes_on_the_results": {"notes": ["They are fitted to E = −Σ J e·e over pairs of unit vectors, so a positive J favours parallel spins. There are 6 couplings, out to 6.3 Å, which take in those of longer bonds. The fit misses the energies by 0.00 meV per spin, where those energies span 12 meV per spin.", "All of one atom's couplings add up to: Cr +10.7 meV. In such a sum each counts as positive where it favours this order. In the model, parallel spins lie 8.9 meV per spin above this order, with the structure held.", "In the model this order is stable against every small turn, so no spiral, canting or other order lies lower."]}, "run_times": {"this_property": ["r²SCAN+U single point, 15 runs (spin-polarised): from 11 s (12 atoms, 60 k-points) to 36 s (24 atoms, 36 k-points) on 4 vCPUs (AMD EPYC), summing to 6.6 min.", "UppASD, classical Heisenberg Monte Carlo temperature scan with the model's ground state and spin waves (2 spins and 22 couplings per cell, supercells of some thousands of spins): 13 s on 16 vCPUs (AMD EPYC).", "Together these used 30 vCPU-minutes."]}}